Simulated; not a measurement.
{"formula": "V2FePd5", "space_group": "Pbam", "property": "electric field gradients and quadrupole couplings", "method": {"name": "r²SCAN", "program": "our DFT code", "known_error": "In our tests on 74 crystals, none a known magnet or with a U, 83 quadrupole couplings lay typically 10% from the measured ones, but small ones can be far off, and in four salts with nearly degenerate d orbitals Fe's Mössbauer splittings were mostly 1.6 to 3 times too large."}, "notes": ["The gradients are for atoms at rest. Vzz is the tensor's principal value of largest size. A coupling is the size of eQVzz/h, for the isotope's tabulated quadrupole moment Q (Stone, IAEA, INDC(NDS)-0833, 2021). A site's number counts its element's sites in the structure's order.", "The gradients are those of the magnetic state, whose order, uneven filling of the orbitals or slight distortion can give a site a gradient or an asymmetry that the structure's symmetry forbids. Where it makes a site's atoms differ, the largest is given. An NQR line leaves out the hyperfine field of that order, which would split it.", "The remaining notes are on the crystal's structure and ground state.", "r²SCAN puts the magnetic metals Cr, Fe and Co too low in energy beside many of their compounds, so one that has been made can seem unstable, most of all where that element is among its competing phases.", "r²SCAN can give a metal moments that are too large, or that the real one lacks, and can choose the wrong order."], "caution": "Some of these results are doubtful; see the notes after them.", "structure": {"cell": {"a": 5.463, "b": 10.937, "c": 3.836}, "sites": [["V", "4g", 0.2469, 0.125, 0], ["Fe", "2b", 0, 0, 0.5], ["Pd", "2d", 0, 0.5, 0.5], ["Pd", "4g", 0.2409, 0.8807, 0], ["Pd", "4h", 0.009, 0.2459, 0.5]], "relaxed_in": "r²SCAN", "starting_structure": "a calculated one from the Alexandria database"}, "values": {"sites": {"V": {"Vzz_1e21_V_per_m2": -1.25, "asymmetry": 0.6, "Vzz_axis": "at 44° to its shortest bond (to Pd)", "isotope": "51V", "quadrupole_coupling_size_MHz": 1.58, "highest_NQR_line_MHz": 0.325}, "Fe": {"Vzz_1e21_V_per_m2": 1.19, "asymmetry": 0.09}, "Pd1": {"Vzz_1e21_V_per_m2": -5.02, "asymmetry": 0.75, "isotope": "105Pd", "quadrupole_coupling_size_MHz": 80.1, "highest_NQR_line_MHz": 22.1}, "Pd2": {"Vzz_1e21_V_per_m2": -4.78, "asymmetry": 0.46, "isotope": "105Pd", "quadrupole_coupling_size_MHz": 76.3, "highest_NQR_line_MHz": 22.0}, "Pd3": {"Vzz_1e21_V_per_m2": -5.57, "asymmetry": 0.16, "isotope": "105Pd", "quadrupole_coupling_size_MHz": 88.9, "highest_NQR_line_MHz": 26.5}}}, "ground_state": {"method": "r²SCAN", "program": "our DFT code", "energy_above_hull_meV_per_atom": 9, "magnetic_order": "ferrimagnetic"}, "notes_on_the_results": {"notes": ["By Löwdin's projections, V's d orbitals hold 3.75 electrons, and dxy + dx²−y² − (dxz + dyz)/2 − dz² is −0.04, with z along the axis of Vzz. These counts move charge from anions to cations, so they compare only between sites with like neighbours, and to about 0.03 electron. A positive imbalance makes Vzz more positive, but uneven p orbitals, which aren't counted, often outweigh it.", "The gradient at Pd1, Pd2 and Pd3 is what is left of large parts that cancel. In our repeats of gradients over 0.3 × 10²¹ V/m² that passed our other checks, our DFT code's and VASP's sizes differed by over a quarter at 3 of 36 sites of Pd and 12 of 55 of Pt.", "At Fe, Pd1, Pd2 and Pd3, a coarser mesh of k-points may change the gradient by up to a quarter, or by 0.04 × 10²¹ V/m² where it is small."]}, "run_times": {"this_property": ["Our DFT code, r²SCAN single point with electric field gradients, 2 runs (16 atoms, spin-polarised): 80 s (420 k-points) and 1.9 min (840 k-points) on 16 vCPUs (AMD EPYC).", "Our DFT code, r²SCAN single point (16 atoms, 420 k-points, spin-polarised): 2.2 min on 16 vCPUs (Intel Xeon).", "Together these used 86 vCPU-minutes."]}}